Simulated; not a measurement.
{"defect": "interstitial O", "place": "4.4 Å into the amorphous InGa₃Zn₂O₈ from interface 1, amorphous InGa₃Zn₂O₈ under amorphous Al₂O₃", "stack": "amorphous Al₂O₃ on amorphous InGa₃Zn₂O₈", "series": ["interstitial O beside site 75 in a stack of amorphous Al₂O₃ on amorphous InGaZnO₄, and in stacks made from the same glass, by the channel's share of In among In and Ga"], "model": "The clean cell has 270 atoms and is 11.0 × 11.0 Å in the plane. It repeats 14 Å of amorphous InGa₃Zn₂O₈ and 11 Å of amorphous Al₂O₃, with no vacuum. The periodic stack has 14 Å of amorphous InGa₃Zn₂O₈ and 11 Å of amorphous Al₂O₃, with two abrupt interfaces and no hydrogen. Both glasses were melted and quenched together, with walls to keep their cations from mixing, on the learned potential NEP89, and then annealed on the learned potential PET-MAD, while a restraint kept the layers from polarising along the normal. This one was chosen from 8 that r²SCAN relaxed, by their energies, gaps, built-in fields and odd coordinations. It was quenched as InGaZnO₄, and Ga then replaced half of the In, evenly in depth and on the sites with fewer neighbours. r²SCAN aged it by keeping whichever of 1022 local disturbances lowered it, and relaxed its atoms and its period at a fixed area. The glass rearranged on that replacement, with atoms moving by up to 2.2 Å, so a site may have other neighbours than in the InGaZnO₄ stack. It is one model of many possible local structures.", "method": "Plane-wave PAW DFT in our DFT code, with waves that fade out about a cutoff of 510 eV and end at 561, the one k-point (¼, ¼, ¼) and 0.01 eV of Gaussian smearing. The meta-GGA r²SCAN and the screened hybrid HSE06 each relaxed all the atoms, at a fixed lattice. The learned potential PET-MAD, which knows no charge, relaxed 127 starts near this site and proposed 32 forms. Rough neutral single points, and then the relaxed states' orbitals, suggested which charges could be stable with the Fermi level between about 0.0 and 3.1 eV on HSE06's scale below. No charge past ±4 was tried, nor past ±2 in a cell that differs from the clean one only by an O atom or an added H. r²SCAN relaxed the likeliest forms, and some that were built by rule, with the charge +2, +1, 0, −1 or −2. In each charge that it held, it also relaxed any new form among the lowest two that another learned potential found from those forms and 32 or more distortions. That search had two rounds, whose starts and forms are counted together, repeats included. The second had more and other distortions, and handed up to twice as many forms to r²SCAN. HSE06 relaxed the lowest of them and further starts, with the charge +2, +1, 0, −1 or −2. Each charge's lowest state was then solved again, in every functional, with a free spin and a search for lower electronic states. A charge counts only if it stays at the defect. Its periodic images are removed by this study's own solution of Komsa and Pasquarello's model, with a Gaussian charge and a fitted dipole between layers of calculated permittivity, lined up at the far atoms. As a check, HSE06 relaxed each state again in a cell of twice the area, without that search. A layer's band edges are calculated apart, in the same functional on a k-mesh, and lined up by the potential at its inner atoms. They are the bulk material's, and lack a thin layer's confinement, though a monolayer's are those of the lone sheet. A crystal's have r²SCAN's shift from spin–orbit coupling, which nothing else has, and a glass's lie in the tails of its bands. No energy has vibrations or temperature.", "known_errors": "Against 10 measured levels of dangling bonds at Si and SiC under SiO₂, HSE06 was 0.58 eV off on average (28% of the gap). That failed our check, as it did no better between like cases than predicting no change. On Si its +1/0 levels were on average 0.31 eV too low (28%), and its 0/−1 levels 0.13 eV too high (12%). On SiC those of a C adatom over a second-layer C, which may not be the measured centre, were 2.01 eV too high (62%). Against 46 measured levels of main-group defects in bulk crystals, placed in the middle of such stacks' channels, HSE06 gave a value for 43, and was 0.13 eV off on average (7% of the gap). That missed our marks, but beat predicting no change between like cases. Against 24 measured levels of transition metals placed likewise, HSE06 was 0.18 eV off on average (13% of the gap). That passed our check. Against 9 measured levels in insulators, which are less surely assigned, HSE06 gave a value for 7, and was 0.54 eV off on average (8% of the insulator's calculated gap), mostly too low. That missed our marks, but beat predicting no change between like cases. Against 36 measured valence offsets at insulators, HSE06 was 0.73 eV off on average (36% of their size), mostly too low. That missed our marks, but beat predicting no change between like cases. HSE06's isotropic hyperfine couplings were a median of 22% from 9 measured ones. That missed our marks, but beat predicting no change between like cases. A 4×4 k-mesh moved r²SCAN's formation energies of seven defects by up to 0.03 eV (about 1%) in a stack on Si that is 12 Å wide, and a Si vacancy's by 0.18 eV (about 5%) in one of 11 Å. The search for forms had one round unless the method says two, and it can miss a lower one, above all in a glass. After one round, a harder search put some charge over 0.1 eV lower in r²SCAN in 18 of 70 random defects, by 0.55 eV on average (19% of those formation energies) and up to 1.3. After two, a third round did so in 8 of 50 others, by 0.47 eV on average (23% of those formation energies) and up to 1.0. A state with fewer than two unpaired electrons had our DFT code's light search for lower electronic states, and its standard one lowered none of 180 such states. In 139 defects, VASP's r²SCAN levels on the same structures differed by 0.02 eV on average (0.8% of the first layer's HSE06 gap).", "notes": ["In HSE06's charge −1 and −2 the added atom has displaced one of the stack's own, which leaves O75 as the interstitial. ", "A level within about 1 eV of an edge of amorphous InGa₃Zn₂O₈ may be that of a carrier which the glass traps by itself, beside the defect.", "In charge +2 it lies 2.7 Å into the amorphous InGa₃Zn₂O₈ from interface 1, amorphous InGa₃Zn₂O₈ under amorphous Al₂O₃.", "In charge +1 it lies 2.7 Å into the amorphous InGa₃Zn₂O₈ from interface 1, amorphous InGa₃Zn₂O₈ under amorphous Al₂O₃.", "In charge −1 it lies 6.1 Å into the amorphous InGa₃Zn₂O₈ from interface 1, amorphous InGa₃Zn₂O₈ under amorphous Al₂O₃.", "In charge −2 it lies 6.3 Å into the amorphous InGa₃Zn₂O₈ from interface 1, amorphous InGa₃Zn₂O₈ under amorphous Al₂O₃.", "In HSE06 the valence band of amorphous Al₂O₃ reaches into the gap of amorphous InGa₃Zn₂O₈, to 0.23 eV, so a level or a Fermi level under that lies in that band."], "conventions": "Edges, levels and orbitals count from each functional's own valence edge of amorphous InGa₃Zn₂O₈, where that layer comes nearest to the defect. A formation energy has the Fermi level there, and exchanges atoms with O₂ molecules. Atoms keep their numbers in the clean stack. The near atoms' places count from the defect's centre, with z across the layers. Each is at its periodic image nearest that, so a bond may cross the cell's edge. An IAO charge is an atom's charge in our DFT code's intrinsic atomic orbitals. A distortion includes any shift of whole layers against each other, which so small a cell can exaggerate.", "band_edges_eV": {"HSE06": {"amorphous InGa₃Zn₂O₈": {"valence": 0.0, "conduction": 2.86}, "amorphous Al₂O₃": {"valence": 0.23, "conduction": 5.67}}, "HISS": {"amorphous InGa₃Zn₂O₈": {"valence": 0.0, "conduction": 3.81}, "amorphous Al₂O₃": {"valence": 0.18, "conduction": 6.68}}, "TASK": {"amorphous InGa₃Zn₂O₈": {"valence": 0.0, "conduction": 2.71}, "amorphous Al₂O₃": {"valence": 0.13, "conduction": 6.25}}, "r²SCAN": {"amorphous InGa₃Zn₂O₈": {"valence": 0.0, "conduction": 1.71}, "amorphous Al₂O₃": {"valence": 0.17, "conduction": 4.54}}}, "lowest held charges as the Fermi level rises through the gap of amorphous InGa₃Zn₂O₈": {"HSE06": ["+2", "+1", "0", "−2"], "HISS": ["+2", "+1", "0", "−2"], "TASK": ["0", "−2"], "r²SCAN": ["+2", "+1", "0", "−2"]}, "charge_transition_levels": [{"charges": "+2/+1", "eV": {"HISS": 1.42, "TASK": 0.01, "r²SCAN": 0.08}, "against amorphous InGa₃Zn₂O₈": {"in the gap": ["HSE06", "HISS", "TASK", "r²SCAN"]}, "in_HSE06": {"both_charges_can_be_the_lowest": true, "mass_weighted_distortion_angstrom_root_u": 13.4, "note": "The two charges differ in their bonds, so the distortion and any relaxation energy include that rebonding, which may have a barrier.", "from the edges of amorphous InGa₃Zn₂O₈, eV": {"over_valence": 1.1, "under_conduction": 1.77}, "from the edges of amorphous Al₂O₃, eV": {"over_valence": 0.86, "under_conduction": 4.58}, "eV in a cell of twice the area": 0.98}}, {"charges": "+1/0", "eV": {"HISS": 1.68, "TASK": -0.08, "r²SCAN": 0.26}, "against amorphous InGa₃Zn₂O₈": {"in the gap": ["HSE06", "HISS", "r²SCAN"], "under the valence edge": ["TASK"]}, "in_HSE06": {"both_charges_can_be_the_lowest": true, "mass_weighted_distortion_angstrom_root_u": 13.7, "note": "The two charges differ in their bonds, so the distortion and any relaxation energy include that rebonding, which may have a barrier.", "from the edges of amorphous InGa₃Zn₂O₈, eV": {"over_valence": 1.22, "under_conduction": 1.64}, "from the edges of amorphous Al₂O₃, eV": {"over_valence": 0.98, "under_conduction": 4.45}, "at the fixed atoms of charge +1": {"vertical_level_eV": 3.12, "relaxation_energy_eV": 1.9}, "eV in a cell of twice the area": 1.21}}, {"charges": "0/−1", "eV": {"HISS": 2.68, "TASK": 0.72, "r²SCAN": 0.82}, "against amorphous InGa₃Zn₂O₈": {"in the gap": ["HSE06", "HISS", "TASK", "r²SCAN"]}, "in_HSE06": {"both_charges_can_be_the_lowest": false, "mass_weighted_distortion_angstrom_root_u": 12.3, "note": "The two charges differ in their bonds, so the distortion and any relaxation energy include that rebonding, which may have a barrier.", "from the edges of amorphous InGa₃Zn₂O₈, eV": {"over_valence": 2.06, "under_conduction": 0.8}, "from the edges of amorphous Al₂O₃, eV": {"over_valence": 1.83, "under_conduction": 3.61}, "eV in a cell of twice the area": 2.1}}, {"charges": "0/−2", "eV": {"HISS": 2.22, "TASK": 0.57, "r²SCAN": 0.65}, "against amorphous InGa₃Zn₂O₈": {"in the gap": ["HSE06", "HISS", "TASK", "r²SCAN"]}, "in_HSE06": {"both_charges_can_be_the_lowest": true, "mass_weighted_distortion_angstrom_root_u": 15.0, "note": "The two charges differ in their bonds, so the distortion and any relaxation energy include that rebonding, which may have a barrier.", "from the edges of amorphous InGa₃Zn₂O₈, eV": {"over_valence": 1.65, "under_conduction": 1.21}, "from the edges of amorphous Al₂O₃, eV": {"over_valence": 1.42, "under_conduction": 4.02}, "eV in a cell of twice the area": 1.72}}, {"charges": "−1/−2", "eV": {"HISS": 1.76, "TASK": 0.41, "r²SCAN": 0.47}, "against amorphous InGa₃Zn₂O₈": {"in the gap": ["HSE06", "HISS", "TASK", "r²SCAN"]}, "in_HSE06": {"both_charges_can_be_the_lowest": false, "mass_weighted_distortion_angstrom_root_u": 5.2, "note": "The two charges differ in their bonds, so the distortion and any relaxation energy include that rebonding, which may have a barrier.", "from the edges of amorphous InGa₃Zn₂O₈, eV": {"over_valence": 1.24, "under_conduction": 1.62}, "from the edges of amorphous Al₂O₃, eV": {"over_valence": 1.01, "under_conduction": 4.43}, "at the fixed atoms of charge −1": {"vertical_level_eV": 2.91, "relaxation_energy_eV": 1.66}, "at the fixed atoms of charge −2": {"vertical_level_eV": 0.24, "relaxation_energy_eV": 1.0}, "eV in a cell of twice the area": 1.34}}], "U = E(q+1) + E(q−1) − 2E(q), in eV, by q": {"+1": {"HSE06": 0.12, "HISS": 0.26, "TASK": -0.09, "r²SCAN": 0.19}, "0": {"HSE06": 0.84, "HISS": 1.01, "TASK": 0.8, "r²SCAN": 0.56}, "−1": {"HSE06": -0.82, "HISS": -0.93, "TASK": -0.31, "r²SCAN": -0.35}}, "charge_states": [{"charge": "+2", "formation_energy_eV": {"HISS": -2.32, "r²SCAN": 0.45}, "in_HSE06": {"net_spin_moment_mu_B": 0, "atoms": [{"atom": "O271", "bonds_angstrom": {"O75": 1.392, "O112": 1.449, "In31": 2.464}, "bond_angles_degrees": [86.4, 108.0, 126.3], "iao_charge": -0.01}, {"atom": "Ga6", "bonds_angstrom": {"O266": 1.84, "O224": 1.844, "O85": 1.855, "O258": 2.002}, "bond_angles_degrees": [92.5, 93.9, 95.3, 96.5, 119.2, 142.8], "iao_charge": 1.04, "iao_charge_in_the_clean_stack": 1.05}, {"atom": "O75", "bonds_angstrom": {"O271": 1.392, "Zn56": 2.041}, "bond_angles_degrees": [113.8], "iao_charge": -0.53, "iao_charge_in_the_clean_stack": -0.94}, {"atom": "In31", "bonds_angstrom": {"O130": 2.022, "O70": 2.075, "O117": 2.133, "O106": 2.178, "O271": 2.464}, "iao_charge": 1.25, "iao_charge_in_the_clean_stack": 1.26}, {"atom": "O112", "bonds_angstrom": {"O271": 1.449, "Al179": 1.881, "Zn59": 2.012}, "bond_angles_degrees": [109.7, 112.3, 122.8], "iao_charge": -0.54, "iao_charge_in_the_clean_stack": -1.03}, {"atom": "In33", "bonds_angstrom": {"O237": 2.012, "O247": 2.042, "O243": 2.081, "O242": 2.238}, "bond_angles_degrees": [93.1, 99.8, 100.8, 107.9, 108.9, 137.7], "iao_charge": 1.17, "iao_charge_in_the_clean_stack": 1.18}, {"atom": "O224", "bonds_angstrom": {"Ga6": 1.844, "Zn50": 1.982, "In38": 2.18}, "bond_angles_degrees": [91.4, 98.3, 102.0], "iao_charge": -0.95, "iao_charge_in_the_clean_stack": -0.94}, {"atom": "In36", "bonds_angstrom": {"O206": 2.083, "O261": 2.098, "O245": 2.107, "O242": 2.132, "O70": 2.431}, "iao_charge": 1.23, "iao_charge_in_the_clean_stack": 1.21}], "new_bonds_angstrom": {"Ga29–O104": 2.17, "Ga29–O261": 2.27, "In31–O271": 2.46, "Ga39–O72": 2.12, "O75–O271": 1.39, "O112–O271": 1.45, "Al150–O236": 2.22}, "broken_bonds_angstrom": {"Ga6–O75": 2.36, "In31–O112": 2.78, "In33–O224": 2.85, "In36–O75": 3.08}, "largest_move_of_a_host_atom_angstrom": {"within 5 Å": 1.09, "beyond": 0.35}, "localised_orbitals": [{"eV": -0.36, "spin": "both", "filling": 1.0, "share_on_the_near_atoms": 0.61, "largest_shares": {"O271": 0.21, "O112": 0.15, "O75": 0.15, "O109": 0.05}}], "included_correction_for_periodic_images_eV": 0.24, "near_atoms_angstrom": {"O75": [0.07, 0.17, 0.54], "O271": [0.3, -0.51, 1.73], "Zn56": [1.76, 0.87, -0.35], "Ga6": [-2.04, 0.71, -0.37], "O224": [-0.8, 1.48, -1.49], "In36": [1.1, -2.2, -1.14], "O206": [2.51, -1.07, -0.11], "O85": [-2.67, -0.93, 0.23], "O112": [0.92, 0.41, 2.66], "O245": [-0.87, -2.86, -0.75], "Zn59": [0.61, 2.33, 2.16], "O237": [2.0, 1.45, -2.13], "O266": [-2.45, 2.23, 0.58], "O241": [0.7, 3.32, 0.47], "Ga13": [-2.6, -2.28, -1.03], "In33": [0.92, 0.51, -3.54], "In31": [2.18, -2.02, 2.21], "In38": [-0.93, 3.52, -0.73], "O70": [1.25, -3.4, 0.96], "O242": [1.78, -1.49, -3.03], "Zn50": [-2.1, 1.52, -2.99], "O243": [-1.07, -0.03, -3.85], "O258": [-3.52, 0.93, -1.71], "Al179": [0.71, -0.23, 4.42], "O130": [3.63, -0.66, 2.59], "O106": [0.97, -2.17, 4.01], "O261": [1.52, -4.22, -1.5], "O247": [1.8, 0.86, -5.35], "O117": [3.31, -3.39, 3.4]}}, "change of HSE06's formation energy in a cell of twice the area, eV": 0.1, "higher_forms_without_the_electronic_search": {"r²SCAN": [{"eV_higher": 0.55, "net_spin_moment_mu_B": 0, "new_bonds_angstrom": {"In36–O271": 2.28, "Ga39–O72": 2.26, "O75–O271": 1.37, "O82–Al176": 2.08}, "broken_bonds_angstrom": {"In36–O75": 2.96, "O82–Al149": 2.67}}]}}, {"charge": "+1", "formation_energy_eV": {"HSE06": -0.3, "HISS": -0.9, "r²SCAN": 0.52}, "in_HSE06": {"net_spin_moment_mu_B": 1, "atoms": [{"atom": "O271", "bonds_angstrom": {"O112": 1.299, "In31": 2.343}, "bond_angles_degrees": [110.9], "iao_charge": -0.2}, {"atom": "O112", "bonds_angstrom": {"O271": 1.299, "Al179": 1.93, "Zn59": 2.083}, "bond_angles_degrees": [106.9, 115.7, 133.3], "iao_charge": -0.29, "iao_charge_in_the_clean_stack": -1.03}, {"atom": "In31", "bonds_angstrom": {"O130": 2.051, "O70": 2.082, "O117": 2.129, "O106": 2.243, "O271": 2.343, "O206": 2.365}, "iao_charge": 1.24, "iao_charge_in_the_clean_stack": 1.26}], "new_bonds_angstrom": {"Ga3–O103": 2.2, "In31–O271": 2.34, "Ga39–O72": 2.17, "O112–O271": 1.3, "Al150–O236": 2.27}, "broken_bonds_angstrom": {"In31–O112": 3.06}, "largest_move_of_a_host_atom_angstrom": {"within 5 Å": 0.61, "beyond": 0.24}, "hirshfeld_spins": {"O271": 0.53, "O112": 0.4}, "hyperfine_couplings_MHz": [{"atom": "O271", "isotope": "O-17", "isotropic": -51.3, "principal_values": [-249.7, 45.4, 50.4]}, {"atom": "O112", "isotope": "O-17", "isotropic": -45.0, "principal_values": [-198.5, 30.0, 33.4]}, {"atom": "In31", "isotope": "In-115", "isotropic": -40.0, "principal_values": [-41.4, -40.8, -37.8]}, {"atom": "O206", "isotope": "O-17", "isotropic": -7.2, "principal_values": [-12.4, -4.7, -4.5]}], "localised_orbitals": [{"eV": 2.32, "spin": "down", "filling": 0.0, "share_on_the_near_atoms": 0.97, "largest_shares": {"O271": 0.5, "O112": 0.39}}], "included_correction_for_periodic_images_eV": 0.06, "near_atoms_angstrom": {"O75": [0.03, -0.37, -0.81], "Ga6": [-1.63, 0.52, -0.64], "Zn56": [1.79, 0.72, -0.29], "O271": [0.95, -0.16, 1.76], "In36": [1.0, -2.16, -1.13], "O224": [-0.77, 1.75, -1.91], "O85": [-2.55, -1.02, 0.16], "O206": [2.58, -1.19, -0.02], "O266": [-2.08, 1.96, 0.47], "O112": [0.94, 0.61, 2.81], "O241": [0.8, 3.08, 0.36], "O237": [2.13, 1.45, -2.02], "Zn59": [0.49, 2.53, 2.14], "In33": [0.73, 0.64, -3.24], "O245": [-0.91, -3.2, -0.8], "Ga13": [-2.57, -2.39, -1.04], "In31": [2.23, -2.08, 2.14], "O70": [1.22, -3.51, 1.02], "O130": [3.65, -0.68, 2.61], "Al179": [0.74, -0.28, 4.5], "O106": [1.02, -2.17, 4.03], "O117": [3.34, -3.4, 3.39]}}, "change of HSE06's formation energy in a cell of twice the area, eV": -0.01, "higher_forms_without_the_electronic_search": {"HSE06": [{"eV_higher": 0.18, "net_spin_moment_mu_B": 1, "new_bonds_angstrom": {"Ga3–O103": 2.27, "O75–O271": 1.33}, "broken_bonds_angstrom": {"Zn56–O75": 2.59}}], "r²SCAN": [{"eV_higher": 0.06, "net_spin_moment_mu_B": 1, "new_bonds_angstrom": {"Ga3–O103": 2.27, "Ga39–O72": 2.25, "O75–O271": 1.37}, "broken_bonds_angstrom": {"Zn56–O75": 2.39}}, {"eV_higher": 0.13, "net_spin_moment_mu_B": 1, "new_bonds_angstrom": {"Ga6–O271": 2.29, "Zn56–O271": 2.1, "O75–O271": 1.35}, "broken_bonds_angstrom": {"Zn56–O75": 2.75}}, {"eV_higher": 0.33, "net_spin_moment_mu_B": 1, "new_bonds_angstrom": {"Ga6–O271": 2.04, "Ga29–O104": 2.21, "O75–O271": 1.32}, "broken_bonds_angstrom": {"Ga6–O75": 2.78}}]}}, {"charge": "0", "formation_energy_eV": {"HSE06": 0.92, "HISS": 0.78, "r²SCAN": 0.79}, "in_HSE06": {"net_spin_moment_mu_B": 0, "atoms": [{"atom": "O271", "bonds_angstrom": {"O75": 1.481, "Ga6": 1.986, "Zn56": 2.024}, "bond_angles_degrees": [78.5, 99.9, 129.4], "iao_charge": -0.54}, {"atom": "Zn56", "bonds_angstrom": {"O237": 1.891, "O90": 1.979, "O271": 2.024, "O206": 2.089}, "bond_angles_degrees": [84.7, 104.8, 107.6, 107.6, 112.0, 134.0], "iao_charge": 1.53, "iao_charge_in_the_clean_stack": 1.53}, {"atom": "O75", "bonds_angstrom": {"O271": 1.481, "In36": 2.071, "In33": 2.438}, "bond_angles_degrees": [100.3, 103.2, 117.5], "iao_charge": -0.46, "iao_charge_in_the_clean_stack": -0.94}, {"atom": "O82", "bonds_angstrom": {"Al172": 1.877, "Al153": 1.905, "Al176": 2.139, "Al171": 2.154}, "bond_angles_degrees": [87.3, 89.9, 92.5, 96.7, 96.9, 173.1], "iao_charge": -0.87, "iao_charge_in_the_clean_stack": -0.87}, {"atom": "Al149", "bonds_angstrom": {"O105": 1.737, "O204": 1.757, "O134": 1.757, "O130": 1.793}, "bond_angles_degrees": [92.9, 93.5, 114.5, 115.9, 116.4, 118.7], "iao_charge": 1.3, "iao_charge_in_the_clean_stack": 1.29}], "new_bonds_angstrom": {"Ga6–O271": 1.99, "In33–O75": 2.44, "Zn56–O271": 2.02, "O75–O271": 1.48, "O82–Al176": 2.14}, "broken_bonds_angstrom": {"Zn56–O75": 2.7, "O82–Al149": 2.57}, "largest_move_of_a_host_atom_angstrom": {"within 5 Å": 0.97, "beyond": 0.24}, "localised_orbitals": [{"eV": 0.06, "spin": "both", "filling": 1.0, "share_on_the_near_atoms": 0.74, "largest_shares": {"O271": 0.2, "O75": 0.2, "O237": 0.17, "O224": 0.07}}], "included_correction_for_periodic_images_eV": 0.0, "near_atoms_angstrom": {"O271": [0.0, 0.0, 0.0], "O75": [-0.15, -0.62, -1.33], "Ga6": [-1.79, 0.67, -0.55], "Zn56": [1.82, 0.86, -0.23], "O224": [-0.81, 1.78, -1.77], "O85": [-2.57, -0.94, 0.17], "In36": [1.11, -2.25, -1.13], "O206": [2.55, -1.08, -0.03], "O112": [1.15, 0.17, 2.67], "Zn59": [0.79, 2.03, 2.25], "O266": [-2.35, 2.13, 0.49], "O241": [0.7, 3.12, 0.53], "O237": [2.12, 1.41, -2.01], "In33": [0.78, 0.56, -3.25], "O245": [-0.9, -3.21, -0.78], "In31": [2.06, -1.7, 2.17], "Ga13": [-2.53, -2.33, -1.03], "O90": [2.97, 1.96, 0.94], "O130": [3.89, -0.73, 2.49], "O134": [2.48, -0.28, 5.12], "Al149": [3.99, -0.24, 4.21], "O105": [4.56, 1.35, 3.81], "O204": [5.23, -1.43, 4.59], "Al171": [2.81, -0.73, 6.91], "Al153": [-4.48, 0.82, 6.4], "O82": [4.82, -0.02, 6.63], "Al172": [5.41, -1.78, 6.36], "Al176": [5.19, 0.05, 8.74]}}, "change of HSE06's formation energy in a cell of twice the area, eV": -0.01, "higher_forms_without_the_electronic_search": {"r²SCAN": [{"eV_higher": 0.07, "net_spin_moment_mu_B": 0, "new_bonds_angstrom": {"Ga3–O103": 2.19, "In31–O271": 2.19, "In33–O75": 2.43, "Ga39–O72": 2.24, "Zn56–O271": 2.14, "O82–Al176": 2.17, "O112–O271": 1.48}, "broken_bonds_angstrom": {"In31–O112": 2.83, "Zn56–O75": 2.31, "O82–Al149": 2.62}}, {"eV_higher": 0.16, "net_spin_moment_mu_B": 0, "new_bonds_angstrom": {"In31–O271": 2.1, "In36–O271": 2.26, "Ga39–O72": 2.11, "O70–O271": 1.49}, "broken_bonds_angstrom": {"In31–O70": 2.99, "In36–O70": 3.13}}, {"eV_higher": 0.42, "net_spin_moment_mu_B": 0, "new_bonds_angstrom": {"In31–O271": 2.31, "In36–O271": 2.16, "O75–O271": 1.47, "O82–Al176": 2.08}, "broken_bonds_angstrom": {"In36–O75": 2.86, "O82–Al149": 2.72}}, {"eV_higher": 1.02, "net_spin_moment_mu_B": 0, "new_bonds_angstrom": {"Ga3–O103": 2.28, "Ga18–O271": 1.86, "O85–O271": 1.54}, "broken_bonds_angstrom": {"Ga6–O258": 2.73, "Ga18–O85": 2.32}}, {"eV_higher": 1.12, "net_spin_moment_mu_B": 0, "new_bonds_angstrom": {"Ga6–O271": 1.88, "In33–O75": 2.36, "Zn56–O271": 1.93, "Zn59–O271": 2.04, "O82–Al176": 2.08}, "broken_bonds_angstrom": {"Ga6–O258": 2.69, "Zn56–O75": 3.2, "O82–Al149": 2.66}}, {"eV_higher": 1.4, "net_spin_moment_mu_B": 0, "new_bonds_angstrom": {"Ga6–O271": 1.89, "In33–O75": 2.34, "O85–O271": 1.46}, "broken_bonds_angstrom": {"Ga6–O85": 2.64}}]}}, {"charge": "−1", "formation_energy_eV": {"HSE06": 2.98, "HISS": 3.46, "r²SCAN": 1.61}, "in_HSE06": {"net_spin_moment_mu_B": 1, "atoms": [{"atom": "O271", "bonds_angstrom": {"Ga6": 2.001, "Zn56": 2.03, "In36": 2.493}, "bond_angles_degrees": [91.3, 104.5, 122.3], "iao_charge": -0.59}, {"atom": "Zn56", "bonds_angstrom": {"O237": 1.896, "O90": 2.004, "O271": 2.03, "O206": 2.104}, "bond_angles_degrees": [78.4, 104.0, 106.6, 108.0, 117.6, 134.5], "iao_charge": 1.53, "iao_charge_in_the_clean_stack": 1.53}, {"atom": "O75", "bonds_angstrom": {"Ga6": 2.002, "Ga13": 2.042, "Ga17": 2.141, "In36": 2.182}, "bond_angles_degrees": [86.0, 90.7, 101.7, 113.8, 116.8, 128.8], "iao_charge": -0.77, "iao_charge_in_the_clean_stack": -0.94}, {"atom": "O82", "bonds_angstrom": {"Al172": 1.877, "Al153": 1.907, "Al176": 2.116, "Al171": 2.129}, "bond_angles_degrees": [87.7, 90.2, 93.6, 96.7, 97.9, 172.8], "iao_charge": -0.87, "iao_charge_in_the_clean_stack": -0.87}, {"atom": "Al149", "bonds_angstrom": {"O105": 1.737, "O204": 1.755, "O134": 1.759, "O130": 1.779}, "bond_angles_degrees": [92.8, 94.7, 114.6, 114.8, 117.7, 118.0], "iao_charge": 1.3, "iao_charge_in_the_clean_stack": 1.29}], "new_bonds_angstrom": {"Ga3–O103": 2.21, "Ga6–O271": 2.0, "Ga13–O75": 2.04, "Ga17–O75": 2.14, "In36–O271": 2.49, "Zn56–O271": 2.03, "Zn60–O95": 2.19, "O82–Al176": 2.12}, "broken_bonds_angstrom": {"Zn56–O75": 3.74, "O82–Al149": 2.64}, "largest_move_of_a_host_atom_angstrom": {"within 5 Å": 1.77, "beyond": 0.95}, "hirshfeld_spins": {"O271": 0.77}, "hyperfine_couplings_MHz": [{"atom": "O271", "isotope": "O-17", "isotropic": -46.9, "principal_values": [-296.6, 77.7, 78.3]}, {"atom": "Ga6", "isotope": "Ga-69", "isotropic": -94.8, "principal_values": [-97.2, -96.0, -91.3]}, {"atom": "O75", "isotope": "O-17", "isotropic": -20.4, "principal_values": [-58.9, -1.2, -1.0]}, {"atom": "O112", "isotope": "O-17", "isotropic": -27.0, "principal_values": [-52.4, -14.6, -13.9]}], "localised_orbitals": [{"eV": 2.54, "spin": "down", "filling": 0.0, "share_on_the_near_atoms": 0.94, "largest_shares": {"O271": 0.68}}], "included_correction_for_periodic_images_eV": 0.03, "near_atoms_angstrom": {"O271": [0.2, -0.09, 0.22], "Ga6": [-1.57, 0.42, -0.57], "Zn56": [1.92, 0.86, -0.27], "O75": [-0.92, -1.09, -1.72], "O224": [-0.64, 1.62, -1.8], "In36": [0.9, -2.12, -1.06], "O85": [-2.53, -1.03, 0.31], "O206": [2.57, -1.13, -0.09], "O112": [1.15, 0.18, 2.64], "O266": [-2.18, 1.94, 0.4], "Zn59": [0.66, 2.01, 2.19], "O241": [0.85, 2.99, 0.45], "O237": [2.15, 1.4, -2.07], "In31": [2.06, -1.71, 2.11], "Ga13": [-2.37, -2.31, -0.98], "In33": [0.78, 0.62, -3.34], "O245": [-0.87, -3.43, -0.74], "O90": [3.24, 1.99, 0.75], "Ga17": [-1.6, -1.7, -3.66], "O130": [3.88, -0.74, 2.45], "O134": [2.48, -0.26, 5.1], "Al149": [3.97, -0.26, 4.16], "O105": [4.58, 1.32, 3.78], "O204": [5.19, -1.45, 4.57], "Al171": [2.81, -0.73, 6.89], "Al153": [-4.5, 0.81, 6.4], "O82": [4.8, -0.03, 6.65], "Al172": [5.39, -1.79, 6.34], "Al176": [5.18, 0.04, 8.73]}}, "change of HSE06's formation energy in a cell of twice the area, eV": 0.03, "higher_forms_without_the_electronic_search": {"HSE06": [{"eV_higher": 0.04, "net_spin_moment_mu_B": 1, "new_bonds_angstrom": {"Ga3–O103": 2.24, "Ga6–O271": 1.99, "Ga13–O75": 2.03, "Ga17–O75": 2.15, "Zn56–O271": 1.99, "Zn59–O271": 2.24, "Zn60–O95": 2.2, "O82–Al176": 2.09}, "broken_bonds_angstrom": {"Zn56–O75": 3.74, "O82–Al149": 2.66}}], "r²SCAN": [{"eV_higher": 0.05, "net_spin_moment_mu_B": 1, "new_bonds_angstrom": {"Ga3–O103": 2.23, "Ga6–O271": 1.96, "Ga13–O75": 2.03, "Ga17–O75": 2.14, "Zn56–O271": 1.96, "Zn59–O271": 2.21, "Zn60–O95": 2.18, "O82–Al176": 2.11}, "broken_bonds_angstrom": {"Zn56–O75": 3.74, "O82–Al149": 2.65}}, {"eV_higher": 0.15, "net_spin_moment_mu_B": 1, "new_bonds_angstrom": {"Ga3–O103": 2.19, "Ga6–O271": 1.85, "Ga13–O75": 1.98, "Ga17–O75": 1.99, "In36–O271": 2.19, "Zn56–O271": 1.95, "Zn60–O95": 2.09, "O82–Al176": 2.08}, "broken_bonds_angstrom": {"Ga6–O258": 2.69, "Zn56–O75": 3.93, "O82–Al149": 2.69}}, {"eV_higher": 0.76, "net_spin_moment_mu_B": 1, "new_bonds_angstrom": {"Ga3–O271": 2.05, "Ga6–O271": 1.86, "Zn59–O271": 2.1, "O82–Al176": 2.11}, "broken_bonds_angstrom": {"Ga6–O258": 2.71, "O82–Al149": 2.59}}, {"eV_higher": 0.85, "net_spin_moment_mu_B": 1, "new_bonds_angstrom": {"Ga11–O271": 2.0, "In31–O271": 2.15, "Ga39–O72": 2.2, "O82–Al176": 2.07}, "broken_bonds_angstrom": {"O82–Al149": 2.69}}]}}, {"charge": "−2", "formation_energy_eV": {"HSE06": 4.22, "HISS": 5.22, "r²SCAN": 2.08}, "in_HSE06": {"net_spin_moment_mu_B": 0, "atoms": [{"atom": "O271", "bonds_angstrom": {"Ga6": 1.853, "Zn56": 1.97, "In36": 2.186}, "bond_angles_degrees": [97.5, 104.7, 116.8], "iao_charge": -0.96}, {"atom": "Ga6", "bonds_angstrom": {"O271": 1.853, "O266": 1.918, "O224": 1.96, "O85": 1.976, "O75": 2.019}, "iao_charge": 1.04, "iao_charge_in_the_clean_stack": 1.05}, {"atom": "O258", "bonds_angstrom": {"Zn50": 1.904, "Zn41": 1.967, "In23": 2.014}, "bond_angles_degrees": [102.9, 107.2, 126.8], "iao_charge": -1.1, "iao_charge_in_the_clean_stack": -1.04}, {"atom": "Zn56", "bonds_angstrom": {"O237": 1.907, "O271": 1.97, "O90": 2.034, "O206": 2.107}, "bond_angles_degrees": [75.4, 101.8, 105.6, 110.0, 119.4, 136.0], "iao_charge": 1.52, "iao_charge_in_the_clean_stack": 1.53}, {"atom": "O75", "bonds_angstrom": {"Ga13": 1.962, "Ga17": 1.976, "Ga6": 2.019, "In36": 2.238}, "bond_angles_degrees": [90.9, 94.1, 97.5, 101.9, 118.3, 142.0], "iao_charge": -0.8, "iao_charge_in_the_clean_stack": -0.94}, {"atom": "O82", "bonds_angstrom": {"Al172": 1.88, "Al153": 1.904, "Al176": 2.062, "Al171": 2.122}, "bond_angles_degrees": [88.8, 89.6, 94.3, 97.0, 99.6, 172.2], "iao_charge": -0.88, "iao_charge_in_the_clean_stack": -0.87}, {"atom": "Al149", "bonds_angstrom": {"O105": 1.737, "O204": 1.759, "O134": 1.761, "O130": 1.774}, "bond_angles_degrees": [92.8, 94.5, 113.7, 114.8, 115.1, 122.9], "iao_charge": 1.31, "iao_charge_in_the_clean_stack": 1.29}, {"atom": "Al146", "bonds_angstrom": {"O225": 1.795, "O133": 1.831, "O115": 1.838, "O113": 1.84}, "bond_angles_degrees": [80.7, 92.3, 101.7, 105.6, 109.8, 160.1], "iao_charge": 1.37, "iao_charge_in_the_clean_stack": 1.35}], "new_bonds_angstrom": {"Ga3–O103": 2.21, "Ga6–O271": 1.85, "Ga13–O75": 1.96, "Ga17–O75": 1.98, "In36–O271": 2.19, "Zn56–O271": 1.97, "Zn60–O95": 2.1, "O82–Al176": 2.06}, "broken_bonds_angstrom": {"Ga6–O258": 2.76, "Zn56–O75": 3.89, "O82–Al149": 2.73, "Al146–O213": 2.52}, "largest_move_of_a_host_atom_angstrom": {"within 5 Å": 1.96, "beyond": 0.98}, "localised_orbitals": [{"eV": 0.45, "spin": "both", "filling": 1.0, "share_on_the_near_atoms": 0.73, "largest_shares": {"O271": 0.33, "O112": 0.13, "O75": 0.09, "O237": 0.07}}], "included_correction_for_periodic_images_eV": 0.16, "near_atoms_angstrom": {"O271": [0.37, -0.27, 0.19], "Ga6": [-1.27, 0.31, -0.45], "Zn56": [1.95, 0.8, -0.29], "O75": [-1.05, -1.16, -1.82], "In36": [0.84, -2.03, -1.01], "O224": [-0.62, 1.57, -1.8], "O85": [-2.46, -1.06, 0.32], "O266": [-2.04, 1.83, 0.43], "O206": [2.68, -1.16, -0.1], "Zn59": [0.67, 1.98, 2.19], "O112": [1.27, 0.24, 2.77], "O241": [0.85, 2.98, 0.46], "In31": [2.03, -1.6, 2.02], "O237": [2.16, 1.4, -2.09], "Ga13": [-2.41, -2.31, -1.01], "In33": [0.76, 0.64, -3.35], "O245": [-0.89, -3.43, -0.73], "O90": [3.28, 1.98, 0.7], "Zn50": [-2.18, 1.47, -2.98], "O258": [-3.58, 0.8, -1.88], "Ga17": [-1.63, -1.69, -3.63], "O130": [3.91, -0.75, 2.42], "Zn41": [-4.19, 2.4, -0.91], "In23": [-4.71, -0.41, -3.02], "Al149": [3.95, -0.26, 4.12], "O134": [2.51, -0.24, 5.14], "O105": [4.58, 1.32, 3.74], "O204": [5.18, -1.42, 4.58], "O113": [3.27, 2.97, 5.74], "Al171": [2.83, -0.72, 6.91], "O225": [2.65, -5.27, 4.84], "O115": [1.26, 3.91, 6.6], "Al153": [-4.5, 0.82, 6.4], "O82": [4.82, -0.03, 6.7], "Al146": [2.89, 4.69, 6.28], "Al172": [5.38, -1.79, 6.35], "O133": [4.57, 5.37, 6.57], "Al176": [5.18, 0.05, 8.72]}}, "change of HSE06's formation energy in a cell of twice the area, eV": 0.12, "higher_forms_without_the_electronic_search": {"r²SCAN": [{"eV_higher": 1.37, "net_spin_moment_mu_B": 0, "new_bonds_angstrom": {"Ga3–O271": 1.92, "Ga6–O271": 1.82, "Zn41–O266": 2.02, "Zn59–O271": 2.01, "O82–Al176": 2.05}, "broken_bonds_angstrom": {"Ga6–O258": 2.94, "Zn59–O84": 2.47, "O82–Al149": 2.67}}, {"eV_higher": 1.63, "net_spin_moment_mu_B": 0, "new_bonds_angstrom": {"Ga11–O271": 1.88, "In31–O271": 2.07, "Ga39–O72": 2.09, "Zn43–O271": 2.0, "O82–Al176": 2.02}, "broken_bonds_angstrom": {"Zn43–O104": 2.31, "O82–Al149": 2.79}}]}}], "agreement_of_the_functionals": {"formation_energies_of_one_sign": "3 of 5"}, "run_times": ["r²SCAN relaxation in our DFT code, 37 runs (270 to 271 atoms): 85 to 1,956 s each on 16 vCPUs (AMD EPYC, AMD EPYC 9755, Intel Xeon, Intel Xeon Platinum 8259CL).", "search of the defect's forms with the learned potential PET-MAD, 2 runs (271 atoms): 479 to 779 s each on 16 vCPUs (Intel Xeon).", "r²SCAN single point with a search for lower states in our DFT code, 7 runs (270 to 271 atoms): 137 to 345 s each on 16 vCPUs (AMD EPYC, AMD EPYC 9755, Intel Xeon, Intel Xeon 6975P-C).", "r²SCAN rough single points on the proposed forms in our DFT code, 8 runs (271 atoms): 104 to 331 s each on 16 vCPUs (AMD EPYC, AMD EPYC 9755, Intel Xeon 6975P-C).", "relaxations with a learned potential, and not DFT, 9 runs (271 atoms): 8 to 25 s each on one shared H100.", "HSE06 relaxation in our DFT code, 2 runs (270 to 540 atoms): 25 to 29 s each on one H200.", "HSE06 single point with a search for lower states in our DFT code, 6 runs (270 to 271 atoms): 588 to 2,599 s each on 32 vCPUs (AMD EPYC, Intel Xeon).", "HSE06 relaxation in our DFT code, 3 runs (271 atoms): 450 to 1,015 s each on 16 vCPUs (AMD EPYC, Intel Xeon).", "HSE06 relaxation in our DFT code, 4 runs (271 atoms): 791 to 2,495 s each on 32 vCPUs (AMD EPYC, Intel Xeon).", "HISS single point with a search for lower states in our DFT code, 5 runs (271 atoms): 51 to 65 s each on one H100.", "HISS single point with a search for lower states in our DFT code (270 atoms): 559 s on 32 vCPUs (AMD EPYC).", "TASK single point with a search for lower states in our DFT code, 5 runs (271 atoms): 13 to 18 s each on one H100.", "TASK single point with a search for lower states in our DFT code (270 atoms): 145 s on 16 vCPUs (AMD EPYC).", "HSE06 single point with a search for lower states in our DFT code, 3 runs (271 atoms): 38 to 232 s each on one H100.", "r²SCAN relaxation in our DFT code (270 atoms): 14 s on one H100.", "HSE06 relaxation in our DFT code, 5 runs (541 atoms): 49 to 137 s each on one H100."]}